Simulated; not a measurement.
{"formula": "Ta2O5", "space_group": "P2/m", "property": "orbital make-up of the electronic states", "method": {"name": "r²SCAN, with Löwdin's projections of the states", "program": "our DFT code", "known_error": "In our tests on 61 crystals, our DFT code and VASP agreed within 0.05 eV on a centre and 1 point on a share nine times in ten, but another choice of orbitals often changes a share by 10 to 60% of itself, and typically moves a centre by 0.1 eV, or by 0.3 for an early metal's d and 0.7 for a metal's p."}, "notes": ["Our DFT code projects the states on free atoms' orbitals, made orthogonal by Löwdin's method, and our own script averages over energy, so counts and shares are approximate.", "A shell's centre is the mean energy of the middle 80% of its filled states, over all its element's atoms, and its marks are the means around their 10% and 90% points. Its count includes its share of the bonds, so a formally empty shell has one too.", "What a shell has below the lowest energy that is counted, as in the 2s bands of N, O and F, is left out, so its count can be short.", "Energies are from the valence-band top, and states are counted down to −12 eV. A shell may have gaps between its marks, so its centre is a mean and needn't be a level. Weight in a distant band can pull a mark far out, and the centre too.", "The shares of the highest filled and the lowest empty state are means over any states that are degenerate with them. Those within 0.3 eV can differ, since a flatter band nearby can outweigh that state.", "The rest of the states lies in shells that aren't named, such as most elements' outer s, or in no orbital, as between the atoms. Most metals' empty p shells aren't projected on, so their neighbours' counts and shares take in part of that weight.", "These states are calculated without spin–orbit coupling, which would split Ta 5d.", "The remaining notes are on the crystal's structure and ground state.", "The gap in r²SCAN is typically 20 to 30% too narrow, by our tests."], "caution": "The crystal's structure or ground state is in some doubt; see the notes after the results.", "values": {"filled_shells": {"Ta 5d": {"electrons_per_atom": 2.3, "centre_eV": -4.26, "lower_mark_eV": -5.8, "upper_mark_eV": -2.1}, "O 2p": {"electrons_per_atom": 4.9, "centre_eV": -2.88, "lower_mark_eV": -5.5, "upper_mark_eV": -0.9}}, "shares_within_0.3_eV_of_the_valence_band_top_percent": {"O 2p": 99, "Ta 5d": 1, "the rest": 1}, "shares_within_0.3_eV_of_the_conduction_band_bottom_percent": {"Ta 5d": 91, "O 2p": 7, "the rest": 2}, "shares_of_the_highest_filled_state_percent": {"O 2p": 99}, "shares_of_the_lowest_empty_state_percent": {"Ta 5d": 98, "O 2p": 2}}, "structure": {"cell": {"a": 6.288, "b": 3.781, "c": 40.743, "beta": 91.92}, "sites": [["Ta", "2m", 0.2107, 0, 0.9311], ["Ta", "2m", 0.2222, 0, 0.6572], ["Ta", "2m", 0.2358, 0, 0.3836], ["Ta", "2m", 0.2406, 0, 0.8415], ["Ta", "2m", 0.2479, 0, 0.1102], ["Ta", "2m", 0.254, 0, 0.5678], ["Ta", "2m", 0.2677, 0, 0.2942], ["Ta", "2m", 0.2795, 0, 0.0208], ["Ta", "2m", 0.2872, 0, 0.7464], ["Ta", "2m", 0.3009, 0, 0.4727], ["Ta", "2m", 0.3146, 0, 0.1991], ["O", "1a", 0, 0, 0], ["O", "2m", 0.0034, 0, 0.2716], ["O", "2m", 0.0103, 0, 0.4547], ["O", "2m", 0.0244, 0, 0.1809], ["O", "2m", 0.0851, 0, 0.885], ["O", "2m", 0.0968, 0, 0.6112], ["O", "2m", 0.1104, 0, 0.3376], ["O", "2m", 0.1233, 0, 0.0642], ["O", "2m", 0.3578, 0, 0.796], ["O", "2m", 0.3716, 0, 0.5224], ["O", "2m", 0.3842, 0, 0.9747], ["O", "2m", 0.3853, 0, 0.2488], ["O", "2m", 0.39, 0, 0.7012], ["O", "2m", 0.4036, 0, 0.4276], ["O", "2m", 0.4175, 0, 0.154], ["O", "2m", 0.4808, 0, 0.9103], ["O", "2m", 0.4932, 0, 0.6368], ["O", "2n", 0.1845, 0.5, 0.9382], ["O", "2n", 0.1966, 0.5, 0.6641], ["O", "2n", 0.2103, 0.5, 0.3905], ["O", "2n", 0.2223, 0.5, 0.1171], ["O", "2n", 0.2565, 0.5, 0.7523], ["O", "2n", 0.2702, 0.5, 0.4787], ["O", "2n", 0.2762, 0.5, 0.849], ["O", "2n", 0.2834, 0.5, 0.2051], ["O", "2n", 0.2896, 0.5, 0.5753], ["O", "2n", 0.3033, 0.5, 0.3017], ["O", "2n", 0.3089, 0.5, 0.0279]], "relaxed_in": "r²SCAN", "starting_structure": "a calculated one from the Materials Project"}, "ground_state": {"method": "r²SCAN", "program": "our DFT code", "energy_above_hull_meV_per_atom": 26, "magnetic_order": "none"}, "notes_on_the_results": {"notes": ["The remaining notes are on the crystal's structure and ground state.", "The crystal's relaxation began in space group Pm with 77 atoms in the primitive cell, and ended within 0.03 Å of the higher symmetry of space group P2/m.", "The crystal lies 26 meV per atom above another structure of this formula, one built by analogy with a form of Nb₂O₅, in space group C2/c.", "Another structure of this formula, one from the Materials Project in space group C2/m, lies 12 meV per atom below the crystal."]}, "run_times": {"this_property": ["Our DFT code, r²SCAN single point with density of states (77 atoms, 84 k-points, 405-point k-mesh for the density of states): 24 min on 16 vCPUs (AMD EPYC)."]}}